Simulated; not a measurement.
{"material": "amorphous Si₃₄Ge₃₃Se₃₃", "nominal_atomic_percent": {"Ge": 33.0, "Se": 33.0, "Si": 34.0}, "how_its_cells_were_made": "A learned potential (a NEP) cooled 6 melts of about 100 atoms (starting temperature 1200 K) at 0.7 K/ps, under 0.3 GPa, and another, PET-MAD, annealed them. VASP, in r²SCAN+rVV10 without spin, then relaxed each glass's atoms and volume at 0 K. The melts were cooled under a load, which was chosen to bring six trial glasses near their measured densities. So fast a quench leaves more disorder than a real glass has, and the composition may really crystallise or unmix.", "cell": "Number 1 of 6. One cell's values scatter about the glass's.", "atoms_in_the_cell": {"Ge": 33, "Se": 33, "Si": 34}, "structure": {"method": "A learned potential's quench, last relaxed in r²SCAN+rVV10 by our DFT code.", "cubic_cell_side_angstrom": 13.674, "positions_angstrom": {"Ge": [[7.41, 9.01, 6.5], [12.42, 0.14, 0.03], [2.31, 0.6, 5.81], [8.4, 13.51, 5.78], [8.06, 12.48, 13.28], [10.87, 4.44, 5.52], [11.17, 3.55, 12.73], [9.83, 11.44, 1.0], [11.87, 8.06, 10.14], [1.65, 12.02, 4.89], [3.15, 9.6, 11.35], [4.43, 6.42, 0.39], [6.57, 10.93, 8.04], [6.82, 9.74, 1.88], [6.61, 2.39, 1.1], [4.96, 2.83, 4.98], [8.35, 1.63, 4.14], [0.72, 1.0, 12.42], [6.54, 4.89, 4.55], [6.1, 12.88, 6.63], [4.5, 9.92, 9.22], [8.49, 10.68, 11.44], [10.68, 12.13, 3.21], [1.24, 10.17, 1.11], [13.57, 4.49, 9.43], [7.04, 10.2, 4.27], [5.86, 5.58, 12.23], [13.11, 2.8, 11.26], [10.27, 10.82, 8.41], [5.24, 4.78, 8.85], [8.29, 1.22, 13.31], [4.54, 1.05, 6.77], [1.37, 12.29, 2.45]], "Se": [[1.0, 8.19, 7.89], [2.63, 2.51, 4.35], [8.22, 5.84, 12.31], [12.31, 10.5, 3.93], [2.31, 6.23, 12.92], [12.39, 7.97, 12.5], [9.79, 9.88, 6.21], [4.72, 3.55, 11.69], [1.07, 8.27, 2.54], [3.98, 4.58, 1.82], [7.64, 4.54, 1.87], [9.68, 8.71, 9.44], [9.65, 4.64, 9.15], [8.24, 3.46, 5.76], [11.46, 6.47, 6.86], [5.01, 12.96, 11.5], [8.99, 9.15, 0.99], [3.11, 11.76, 8.24], [0.06, 3.45, 7.24], [8.09, 2.08, 11.05], [0.73, 2.56, 1.76], [8.29, 12.1, 9.25], [3.91, 1.68, 9.03], [3.27, 6.48, 4.39], [10.21, 6.11, 3.81], [10.74, 11.77, 11.18], [3.03, 5.33, 7.69], [11.39, 5.29, 0.68], [10.28, 0.5, 7.17], [5.16, 6.95, 10.33], [6.26, 6.11, 6.96], [11.76, 1.27, 9.97], [4.2, 9.18, 6.63]], "Si": [[13.51, 0.44, 2.11], [5.31, 11.79, 4.58], [5.26, 13.19, 2.73], [3.35, 13.3, 9.92], [4.2, 6.92, 6.38], [12.18, 0.29, 5.83], [4.38, 2.96, 0.21], [0.31, 1.17, 7.12], [12.64, 11.42, 8.05], [3.22, 8.53, 3.26], [9.97, 4.48, 2.28], [3.37, 9.9, 0.03], [13.36, 10.03, 12.93], [11.62, 5.84, 9.02], [1.57, 6.38, 9.22], [13.37, 13.54, 9.02], [6.16, 1.56, 3.28], [9.25, 4.01, 11.32], [13.06, 11.75, 5.72], [4.28, 12.03, 13.51], [6.28, 11.93, 1.03], [10.24, 2.16, 2.68], [4.72, 8.58, 1.42], [1.01, 10.65, 11.1], [13.53, 9.63, 9.3], [3.27, 13.38, 1.48], [2.88, 7.27, 10.99], [11.75, 0.65, 3.59], [11.7, 11.6, 13.22], [10.52, 1.65, 0.36], [8.98, 11.49, 4.72], [3.43, 10.4, 4.74], [1.2, 13.03, 10.76], [2.4, 1.6, 0.45]]}}, "density": {"method": "The volume that VASP's r²SCAN+rVV10 gave after the learned potential's quench.", "known_error": "It was about 4% under the measured density in 32 chalcogenide glasses and films.", "g_per_cm3": 3.87}, "thermal_conductivity": {"method": "Calculated by the harmonic theory of Allen and Feldman, in r²SCAN+rVV10 without spin, by our plane-wave PAW DFT code. That relaxed the cell's atoms again at its volume, to 0.003 eV/Å, and found its force constants by perturbation theory, at 300 eV and Γ. They were interpolated to 4×4×4 wavevectors. The long-ranged forces of the Born charges are left out in this cell, and the levels there are smeared by 0.05 eV. A mode's diffusivity sums its couplings to the others by the heat flux, and we gave that sum's delta function a Gaussian's standard deviation of 0.61 meV, which is four spacings of the lower half of the modes. The modes have Bose–Einstein statistics, and the structure is frozen at every temperature. Anharmonicity, the long free paths of sound waves, any electrons' heat and a film's interfaces are left out.", "known_error": "It usually reads low, and it failed its check on changes. For about 35 chalcogenide glasses and films at room temperature, it gave a median of about 0.75 of the measured value, and 0.6 to 1.15 for eight in ten. Most bulk selenides read about 0.7, as did Ge₂Sb₂Te₅, the best-measured film, while one laboratory's films and two Te-rich glasses mostly read high. It followed the changes among bulk Ge–Ga–Se glasses, but among like tellurides it did worse than assuming none. Other temperatures are unchecked, and many such glasses soften or crystallise below 600 K.", "at_300_k_w_per_m_k": 0.232, "along_x_y_and_z_at_300_k_w_per_m_k": [0.241, 0.18, 0.275], "by_temperature_w_per_m_k": {"100 K": 0.19, "150 K": 0.213, "200 K": 0.223, "250 K": 0.229, "300 K": 0.232, "400 K": 0.236, "500 K": 0.237, "600 K": 0.238}, "notes_on_the_results": {"cautions": ["Its response to a field was very uneven, or off by over 10% by the program's estimate, so it was run again without the field."]}}, "run_times": ["r²SCAN+rVV10 relaxation, perturbation theory with a field and Allen–Feldman sums in our DFT code (100 atoms): 676 s on 16 vCPUs (AMD EPYC).", "r²SCAN+rVV10 relaxation, perturbation theory and Allen–Feldman sums in our DFT code (100 atoms): 705 s on 16 vCPUs (AMD EPYC)."]}